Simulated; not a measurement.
{"formula": "Rb4NaF6", "space_group": "R-3c", "property": "Bader charges", "method": {"name": "r²SCAN, with Bader's analysis of the density", "program": "our DFT code", "known_error": "In our tests on over 100 crystals, our DFT code's and VASP's mean charges of an element differed by 0.01 e in the median, and by about 0.3 e at most, in perchlorates, where our DFT code's match a calculation with all the electrons."}, "notes": ["A Bader charge is not an oxidation state: in a salt it's usually smaller, and in an alloy it also counts how the atoms share the space.", "Our own script averages the atoms' charges, and gives any maximum of the density on a bond between two like atoms of a non-metal or metalloid to those atoms.", "Electrons between the atoms, as in an electride, count as an atom's unless the density has a maximum there.", "The remaining notes are on the crystal's structure and ground state.", "r²SCAN can give a metal moments that are too large, or that the real one lacks, and can choose the wrong order."], "caution": "The crystal's structure or ground state is in some doubt; see the notes after the results.", "structure": {"cell": {"a": 10.479, "c": 13.529}, "sites": [["Rb", "6a", 0, 0, 0.25], ["Rb", "18e", 0.3702, 0, 0.25], ["Na", "6b", 0, 0, 0], ["F", "36f", 0.0201, 0.1862, 0.3991]], "relaxed_in": "r²SCAN", "starting_structure": "a calculated one from the Alexandria database"}, "values": {"mean_charges_e": {"Rb": 0.9, "Na": 0.89, "F": -0.75}, "mean_basin_volumes_Å3": {"Rb": 25.3, "Na": 7.8, "F": 17.2}}, "ground_state": {"method": "r²SCAN", "program": "our DFT code", "energy_above_hull_meV_per_atom": 46, "magnetic_order": "ferromagnetic", "kind_of_order_is_decided_in_this_method": false}, "notes_on_the_results": {"notes": ["The remaining notes are on the crystal's structure and ground state.", "The magnetic order is undecided, since the lowest states are too close to rank with confidence.", "The ground state's Fermi level lies less than 0.1 eV below a gap of about 6.8 eV, with 2 holes between them for every 22 atoms. The crystal's carriers and moments are those of holes in its anions' p bands. A functional without exact exchange spreads such holes too far, and so can a hybrid on the same symmetric structure. A real crystal would probably trap them, on single anions or in bonds between two, and not be a magnetic metal."]}, "run_times": {"this_property": ["Our DFT code, r²SCAN single point with Bader charges (22 atoms, 256 k-points, spin-polarised): 50 s on 16 vCPUs (Intel Xeon)."]}}